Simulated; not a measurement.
{"formula": "KNaTe", "space_group": "Pnma", "property": "point defect", "of": {"defect": "I on Te's site"}, "method": {"name": "DD-RSH-CAM supercell at one k-point, with the atoms held where r²SCAN+rVV10 left them after a search in PBEsol, and corrected for its size", "program": "VASP 6.6.1, with our DFT code for the band gap and the permittivities, and pydefect 0.10.1 for the correction", "known_error": "Seventeen donors' levels were 0.19 eV from measured ones on average, but the six deeper than 0.1 eV were 0.4 off and the worst 1.7."}, "notes": ["Charges from +1 to −1 were calculated, in a supercell of 48 atoms whose images lie 12.5 Å apart. There, at one k-point, VASP relaxed eight defect structures with PBEsol, and then, with r²SCAN+rVV10, the best at each charge that the defect held. A relaxation stops, often at its first step in the second functional, once it is predicted to gain under 4 meV more in the first or 8 meV in the second, and that gain is counted. One that runs out of steps may have up to 50 meV left. The size correction (after Kumagai and Oba) uses a static permittivity of 7.4 to 8.1 by axis.", "The remaining notes are on the crystal's structure and ground state.", "The gap in r²SCAN+rVV10 is typically 20 to 30% too narrow, by our tests.", "With spin–orbit coupling a gap in r²SCAN+rVV10 is usually too narrow, so it needn't be nearer the real one than the gap without."], "caution": "Some of these results are doubtful; see the notes after them.", "structure": {"cell": {"a": 8.491, "b": 5.106, "c": 9.186}, "sites": [["K", "4c", 0.0113, 0.25, 0.1892], ["Na", "4c", 0.1473, 0.25, 0.5747], ["Te", "4c", 0.2767, 0.25, 0.8952]], "relaxed_in": "r²SCAN+rVV10", "starting_structure": "a measured one from the Crystallography Open Database"}, "values": {"stable_charges": null, "transition_levels": null}, "ground_state": {"method": "r²SCAN+rVV10", "program": "our DFT code", "energy_above_hull_meV_per_atom": 0, "magnetic_order": "none"}, "notes_on_the_results": {"notes": ["VASP then ran DD-RSH-CAM on two of the defect's structures and on the perfect cell, with the atoms held. Those are the states that were stable in r²SCAN or might become so, and the hybrid hasn't tested any other charge. The valence-band top is the perfect cell's highest level, moved by r²SCAN's step from its k-point to the true top, and the gap of 3.8 eV is DD-RSH-CAM's by our DFT code. These values leave out spin–orbit coupling, which narrows the ground state's gap by 0.20 eV. DD-RSH-CAM's share of exact exchange falls from 100% at short range to 25% at long range, which is the inverse of the crystal's electronic permittivity, and is half way between at 0.4 Å.", "Its levels in DD-RSH-CAM aren't settled, since at a charge of 0 a carrier has a wide orbital, which in so small a cell gains up to 0.4 eV too much by exchange with itself.", "Counting from the valence-band top, the study from r²SCAN+rVV10's energies, in HSE06's gap of 2.9 eV, has (+1/0) shallow, about 0.055 eV from its own band's edge by a hydrogen-like model.", "These further numbers aren't settled. By DD-RSH-CAM's own states, at +1 and 0, (+1/0) lies 0.09 eV below the conduction-band bottom. The energy of so spread an electron depends on the cell. At its one k-point, the perfect crystal's lowest empty level lies 0.64 eV above the conduction-band bottom, and the electron gains up to 0.38 eV by exchange with itself.", "The remaining notes are on the crystal's structure and ground state.", "An estimate puts this formula's other structure higher. It rests on a stored DFT result in our DFT code's r²SCAN, shifted by a fit to the scale of our DFT code's r²SCAN+rVV10. Only the shift depends on a structure that a learned potential relaxed."]}, "run_times": {"this_property": ["Our DFT code, r²SCAN DFPT permittivity and Born charges with their ground state (12 atoms, 54 k-points, 360-point k-mesh for the field's response in a reduced basis): 4.0 min on 16 vCPUs (Intel Xeon).", "Our DFT code, RPA@r²SCAN dielectric matrix at one q-point with its ground state (12 atoms, 2 k-points, 1,661 empty bands, 150 eV screening cutoff): 56 s on 16 vCPUs (Intel Xeon).", "Our DFT code, DD-RSH-CAM single point (12 atoms, 45 k-points): 61 s on 16 vCPUs (AMD EPYC).", "Our DFT code, r²SCAN single point, 2 runs (12 atoms): 6 s (24 k-points) and 15 s (90 k-points) on 4 vCPUs (Intel Xeon).", "Our DFT code, r²SCAN single point with band energies (12 atoms, 24 k-points, bands at 54 k-points): 7 s on 16 vCPUs (Intel Xeon).", "Our DFT code, r²SCAN single point with band energies, 2 runs (12 atoms, bands at 4 k-points): 9 s (24 k-points) and 12 s (54 k-points) on 4 vCPUs (Intel Xeon).", "Our DFT code, HSE06 single point (12 atoms, 45 k-points): 58 s on 16 vCPUs (Intel Xeon).", "Our DFT code, r²SCAN DFPT Γ-point phonons, permittivity and Born charges with their ground state (12 atoms, 54 k-points, 360-point k-mesh for the field's response in a reduced basis): 7.0 min on 16 vCPUs (Intel Xeon).", "pydefect, finite-size charge corrections, 8 runs: 2 to 4 s each on 4 vCPUs, summing to 20 s.", "Its runs, timed or not, include those on the perfect crystal, and the semilocal search for the defect's structures."]}}